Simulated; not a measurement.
{"material": "AuSn with In on 3 of 10 Sn sites", "family": "alloyed compounds of solder joints and wire bonds", "design": {"compound": "AuSn", "pad_additive": "none", "pad_percent": 20, "solder_additive": "In", "solder_percent": 30}, "formula": "Au10Sn7In3", "started_from": "a measured structure of the plain compound (Zeitschrift für Physikalische Chemie, Abteilung B: Chemie der Elementarprozesse, Aufbau der Materie 14, 91, 1931; Crystallography Open Database 1510301)", "space_group_of_that_start": "P6_3/mmc", "method": "r²SCAN, at 0 K, with the cell and atoms relaxed and without spin–orbit coupling", "check_against_measurements": {"summary": "For plain compounds the change of volume passed its check against diffraction, where differences between two missed by 1.6 percentage points (root mean square, 106 crystals), or 2.1 for those of Fe and Co (19). So did an additive's effect on it in alloys without Fe or Co, missing by 0.8 in 10 series. The heat was compared with calorimetry on 52 crystals, and on 11 additions, whose effects it missed by 3.7 kJ for each mole of atoms, against a bar of 2.5, and the energy above rivals is unchecked.", "properties": {"change of volume": {"bar": "missed, with an error in an additive's effect of 1.01 percentage points in alloys with Fe or Co, the only ones that missed, against a bar of 1 and 1.7 for predicting no change", "least_change_taken_as_resolved": "2.2 percentage points"}, "heat of reaction": {"bar": "missed, with an error in a change of 11 kJ for each mole of atoms, against a bar of 8 and 27 for predicting no change", "least_change_taken_as_resolved": "11.1 kJ/mol of atoms"}}}, "warnings": "The compound is in the lowest of the ordered structures that were tried, which isn't always the one that is known, and it may form only when hot or under pressure. Most measured compounds of Cu, Ni, Fe and Co give out more heat than is calculated, so a positive heat needn't mean that one doesn't form. The rivals are the elements and a list of binary compounds, calculated in the same way, with no solid solutions or ternary compounds. Phonons aren't tested.", "volume_change_on_forming_from_the_solid_elements_percent": 1.37, "heat_of_formation_kJ_per_mole_of_atoms": -21.97, "energy_above_its_rivals_kJ_per_mole_of_atoms": -1.65, "rivals_lowest_mixture_by_shares_of_the_atoms": {"Au3In2": 0.188, "AuIn2": 0.112, "AuSn": 0.7}, "largest_move_of_an_atom_on_relaxing_angstrom": 0.04, "largest_strain_of_the_cells_shape_percent": 1.3, "passes_the_test_of_stability": true, "test_of_stability": "On relaxing, no atom moves by over 0.6 Å and the cell's shape strains by at most 12%. The crystal also lies at most 5 kJ for each mole of atoms above its rivals, or, if the compound without additives already lies above its own rivals, at most 5 kJ more than that.", "volume_cubic_angstrom_per_atom": 22.664, "density_g_per_cm3": 11.522, "structure_before_relaxing": {"cell_angstrom": [[8.5657, -3.7649, 0.0], [8.5657, 3.7649, 0.0], [-0.2917, 0.0, 7.0471]], "symbols": ["Au", "Au", "In", "Sn", "Au", "Au", "In", "Sn", "Au", "Au", "In", "Sn", "Au", "Au", "Sn", "Sn", "Au", "Au", "Sn", "Sn"], "fractional_positions": [[0.7, 0.4, 0.35], [0.8, 0.5, 0.05], [0.48333, 0.51667, 0.0], [0.91667, 0.28333, 0.7], [0.1, 0.8, 0.15], [0.2, 0.9, 0.85], [0.88333, 0.91667, 0.8], [0.31667, 0.68333, 0.5], [0.3, 0.0, 0.55], [0.4, 0.1, 0.25], [0.08333, 0.11667, 0.2], [0.51667, 0.88333, 0.9], [0.5, 0.2, 0.95], [0.6, 0.3, 0.65], [0.28333, 0.31667, 0.6], [0.71667, 0.08333, 0.3], [0.9, 0.6, 0.75], [0.0, 0.7, 0.45], [0.68333, 0.71667, 0.4], [0.11667, 0.48333, 0.1]]}, "structure_after_relaxing": {"cell_angstrom": [[8.5644, -3.7415, -0.0893], [8.5644, 3.7415, -0.0893], [-0.3661, 0.0, 7.0766]], "symbols": ["Au", "Au", "In", "Sn", "Au", "Au", "In", "Sn", "Au", "Au", "In", "Sn", "Au", "Au", "Sn", "Sn", "Au", "Au", "Sn", "Sn"], "fractional_positions": [[0.70057, 0.40068, 0.35088], [0.80205, 0.49745, 0.05021], [0.48596, 0.51404, 0.0], [0.91614, 0.28053, 0.7039], [0.10404, 0.79586, 0.14871], [0.20414, 0.89596, 0.85129], [0.88479, 0.9176, 0.8012], [0.31603, 0.68397, 0.5], [0.29634, 0.00331, 0.54967], [0.39716, 0.10289, 0.25055], [0.0824, 0.11521, 0.1988], [0.51669, 0.88287, 0.90217], [0.50255, 0.19795, 0.94979], [0.59932, 0.29943, 0.64912], [0.28098, 0.31956, 0.60139], [0.71947, 0.08386, 0.2961], [0.89711, 0.60284, 0.74945], [-0.00331, 0.70366, 0.45033], [0.68044, 0.71902, 0.39861], [0.11713, 0.48331, 0.09783]]}, "additives_sites": "One ordered arrangement, the lowest that the learned potential PET-MAD found on relaxing candidates. It also gave the starting volume.", "unused_percentage": "Where the design's additive is \"none\", nothing is added, and the percentage beside it has no effect.", "run_times": ["search of arrangements with the learned potential PET-MAD (20 atoms): 54 s on 16 vCPUs (Intel Xeon).", "r²SCAN relaxation of the cell, 2 runs (20 atoms): 294 to 1,509 s each on 16 vCPUs (AMD EPYC, Intel Xeon).", "r²SCAN bands in the DFT code (20 atoms): 161 s on 16 vCPUs (Intel Xeon)."]}